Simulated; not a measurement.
{"formula": "Ba3PtSe2", "space_group": "Immm", "property": "spin–orbit splittings at the band edges", "method": {"name": "r²SCAN with spin–orbit coupling", "program": "dft", "known_error": "In our tests on 11 semiconductors with no atom heavier than tellurium, r²SCAN's split-off energies were typically 5% under the measured ones (in Carrier and Wei, arXiv:cond-mat/0403409), while its gaps are usually too narrow, and its spin splittings have had only one test against measurement (Sakano et al., arXiv:1205.3005)."}, "notes": ["The bands, and so the gap, were made self-consistent with spin–orbit coupling, with no atom moved.", "The crystal has an inversion, which with time reversal keeps every level twofold, so no band's spins are split.", "Coordinates of k are in the reciprocal axes of the conventional cell.", "The remaining notes are on the crystal's structure and ground state.", "The gap in r²SCAN+rVV10 is typically 20 to 30% too narrow, by our tests.", "With spin–orbit coupling a gap in r²SCAN+rVV10 is usually too narrow, so it needn't be nearer the real one than the gap without."], "values": {"r²SCAN_gap_without_the_coupling_eV": 2.36, "r²SCAN_gap_with_the_coupling_eV": 2.08, "valence_top_at": "near k = (0.33, 0.5, 0.5)", "conduction_bottom_at": "zone-boundary point k = (0.5, 0.5, 0)", "valence_spin_splitting_meV": 0, "valence_spin_splitting_coefficient_α_eV_Å": 0, "conduction_spin_splitting_meV": 0, "conduction_spin_splitting_coefficient_α_eV_Å": 0}, "structure": {"cell": {"a": 4.607, "b": 6.529, "c": 13.842}, "sites": [["Ba", "2a", 0, 0, 0], ["Ba", "4i", 0, 0, 0.3384], ["Pt", "2d", 0.5, 0, 0.5], ["Se", "4j", 0.5, 0, 0.1685]], "relaxed_in": "r²SCAN+rVV10", "starting_structure": "a calculated one from the Alexandria database"}, "ground_state": {"method": "r²SCAN+rVV10", "program": "dft", "energy_above_hull_meV_per_atom": 68, "magnetic_order": "none"}, "notes_on_the_results": {"notes": ["Without the coupling, the valence edge at the zone-boundary point k = (0, 0.5, 0.5) has three levels within 144 meV. With it, the second pair of levels there lies 6.6 meV lower than the first, and the third 271 meV lower. The closest fit to one threefold level has a split-off energy of 249 meV. That doesn't count as a value, since the fit misses one of the levels by 41 meV.", "Without the coupling, the conduction edge isn't a threefold level that lies clear of the other bands, so it gets no split-off energy."]}, "run_times": {"this_property": ["r²SCAN single point, 2 runs (6 atoms): 7 s (48 k-points) and 13 s (200 k-points) on 4 vCPUs (AMD EPYC).", "r²SCAN single point with band energies, 3 runs (6 atoms, 48 k-points): from 10 s (bands at 50 k-points) to 15 s (bands at 79 k-points) on 4 vCPUs (AMD EPYC), summing to 35 s.", "r²SCAN+SOC single point with band energies (6 atoms, 48 k-points, with a search for the band edges over many further k-points): 11 s on 16 vCPUs (AMD EPYC).", "Together these used 6.6 vCPU-minutes."]}}